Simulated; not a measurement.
{"formula": "Y3ZnGa12", "space_group": "P4/mmm", "property": "electric field gradients and quadrupole couplings", "method": {"name": "r²SCAN", "program": "dft", "known_error": "In our tests on 74 crystals, 83 quadrupole couplings of various elements lay typically 10% from the measured ones, and within 25% four times in five, though small ones can be far off."}, "notes": ["The gradients are for atoms at rest. Vzz is the tensor's principal value of largest size. A coupling is the size of eQVzz/h, for the isotope's tabulated quadrupole moment Q (Stone, IAEA, INDC(NDS)-0833, 2021). A site's number counts its element's sites in the structure's order."], "caution": "Some of these results are doubtful; see the notes after them.", "values": {"sites": {"Y1": {"Vzz_1e21_V_per_m2": 0.04}, "Y2": {"Vzz_1e21_V_per_m2": 1.22, "asymmetry": 0.0}, "Zn": {"Vzz_1e21_V_per_m2": 0.64, "asymmetry": 0.0, "isotope": "67Zn", "quadrupole_coupling_size_MHz": 1.89, "highest_NQR_line_MHz": 0.568}, "Ga1": {"Vzz_1e21_V_per_m2": 8.1, "asymmetry": 0.0, "Vzz_axis": "along c", "isotope": "69Ga", "quadrupole_coupling_size_MHz": 33.5, "highest_NQR_line_MHz": 16.7}, "Ga2": {"Vzz_1e21_V_per_m2": -3.88, "asymmetry": 0.0, "Vzz_axis": "along c", "isotope": "69Ga", "quadrupole_coupling_size_MHz": 16.0, "highest_NQR_line_MHz": 8.01}, "Ga3": {"Vzz_1e21_V_per_m2": 6.98, "asymmetry": 0.0, "Vzz_axis": "along c", "isotope": "69Ga", "quadrupole_coupling_size_MHz": 28.8, "highest_NQR_line_MHz": 14.4}, "Ga4": {"Vzz_1e21_V_per_m2": 5.92, "asymmetry": 0.43, "Vzz_axis": "at right angles to c", "isotope": "69Ga", "quadrupole_coupling_size_MHz": 24.5, "highest_NQR_line_MHz": 12.6}, "Ga5": {"Vzz_1e21_V_per_m2": 2.84, "asymmetry": 0.33, "Vzz_axis": "at right angles to c", "isotope": "69Ga", "quadrupole_coupling_size_MHz": 11.8, "highest_NQR_line_MHz": 5.98}}}, "structure": {"cell": {"a": 4.215, "c": 16.796}, "sites": [["Y", "1a", 0, 0, 0], ["Y", "2g", 0, 0, 0.2595], ["Zn", "1b", 0, 0, 0.5], ["Ga", "1c", 0.5, 0.5, 0], ["Ga", "1d", 0.5, 0.5, 0.5], ["Ga", "2h", 0.5, 0.5, 0.2407], ["Ga", "4i", 0, 0.5, 0.1286], ["Ga", "4i", 0, 0.5, 0.3914]], "relaxed_in": "r²SCAN", "starting_structure": "a calculated one from the Alexandria database"}, "ground_state": {"method": "r²SCAN", "program": "dft", "energy_above_hull_meV_per_atom": 95, "magnetic_order": "none"}, "notes_on_the_results": {"notes": ["By Löwdin's projections, Ga1's p orbital along the axis of Vzz holds 0.52 electrons, and the two across it 0.71 each on average; Ga3's p orbital along the axis of Vzz holds 0.57 electrons, and the two across it 0.72 each on average; Ga4's p orbital along the axis of Vzz holds 0.58 electrons, and the two across it 0.73 each on average. These counts move charge from anions to cations, so they compare only between sites with like neighbours, and to about 0.03 electron. In our tests an imbalance of under 0.2 electron followed the gradient poorly.", "At Y1, Y2 and Zn, a coarser mesh of k-points may change the gradient by up to a quarter, or by 0.04 × 10²¹ V/m² where it is small.", "At Y1 the asymmetry comes out as 0.00. Only Vzz is given as a value, and it shows only that the gradient is near zero, since in a metal so small a one may be mostly the k-mesh's noise."]}, "run_times": {"this_property": ["r²SCAN single point with electric field gradients (16 atoms, 676 k-points): 11 s on 16 vCPUs (AMD EPYC).", "r²SCAN single point with electric field gradients (16 atoms, 288 k-points): 33 s on 4 vCPUs (AMD EPYC).", "r²SCAN single point (16 atoms, 288 k-points): 46 s on 4 vCPUs (AMD EPYC).", "Together these used 8.2 vCPU-minutes."]}}